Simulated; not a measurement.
{"formula": "EuY2Se4", "space_group": "Pnma", "property": "Bader charges", "method": {"name": "r²SCAN+rVV10, with Bader's analysis of the density", "program": "our DFT code", "known_error": "In our tests on over 100 crystals, our DFT code's and VASP's mean charges of an element differed by 0.01 e in the median, and by about 0.3 e at most, in perchlorates, where our DFT code's match a calculation with all the electrons."}, "notes": ["Sites are numbered by element in the order of the structure's list, and are given only where an element's atoms differ by 0.05 e or more.", "A Bader charge is not an oxidation state: in a salt it's usually smaller, and in an alloy it also counts how the atoms share the space.", "Our own script averages the atoms' charges, and gives any maximum of the density on a bond between two like atoms of a non-metal or metalloid to those atoms.", "The remaining notes are on the crystal's structure and ground state.", "r²SCAN can make the volume of a compound of divalent Eu 5% too small.", "r²SCAN puts europium's filled 4f states too high, so the real gap may be much wider than r²SCAN's.", "r²SCAN+rVV10 can choose the wrong magnetic order, or give one to a crystal that really has none."], "caution": "The crystal's structure or ground state is in some doubt; see the notes after the results.", "structure": {"cell": {"a": 12.409, "b": 4.105, "c": 14.817}, "sites": [["Eu", "4c", 0.2419, 0.25, 0.1645], ["Y", "4c", 0.0656, 0.25, 0.3893], ["Y", "4c", 0.0832, 0.25, 0.9021], ["Se", "4c", 0.091, 0.25, 0.5793], ["Se", "4c", 0.2933, 0.25, 0.8223], ["Se", "4c", 0.3668, 0.25, 0.5312], ["Se", "4c", 0.475, 0.25, 0.2845]], "relaxed_in": "r²SCAN+rVV10", "starting_structure": "a calculated one from the Materials Project"}, "values": {"mean_charges_e": {"Eu": 1.49, "Y": 1.96, "Se": -1.35}, "charges_of_unlike_sites_e": {"Se1": -1.35, "Se2": -1.38, "Se3": -1.37, "Se4": -1.32}, "mean_basin_volumes_Å3": {"Eu": 20.9, "Y": 15.1, "Se": 34.4}}, "ground_state": {"method": "r²SCAN+rVV10", "program": "our DFT code", "energy_above_hull_meV_per_atom": 0, "magnetic_order": "antiferromagnetic", "kind_of_order_is_decided_in_this_method": false}, "notes_on_the_results": {"notes": ["The remaining notes are on the crystal's structure and ground state.", "Learned potentials relaxed some other structures of this formula and put them higher, and DFT didn't calculate them, so one may still be lower.", "The magnetic order is undecided, since the lowest states are too close to rank with confidence."]}, "run_times": {"this_property": ["Our DFT code, r²SCAN+rVV10 single point with Bader charges (28 atoms, 60 k-points, spin-polarised): 3.2 min on 16 vCPUs (AMD EPYC)."]}}